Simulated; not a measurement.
{"series": "Ions by the loss of OH from Ge(OH)ₙ, in the gas", "what_changes": "the number of OH ligands, n", "about": "These values are gathered from the members' own records, and the series may have further members that aren't given here. A pair of members is compared in the methods that have both. The methods disagree on it if two put it in opposite orders, each by more than any stated margin, and it's otherwise too close to tell if one is within that margin. Signs are counted likewise. A percentage is null where the mean size is within the margin. Agreement between methods doesn't show that they're right.", "quantities": [{"quantity": "the threshold at 0 K of dissociative attachment, with the electron on what is lost, in eV", "methods_and_checks": ["A threshold is the least energy that an electron has to bring for the parts at rest, with no barrier or resonance calculated, and a negative one means that the step gives out energy. Single points in PySCF, in a triple-zeta basis with diffuse functions (quadruple zeta for CCSD(T)), on ωB97X-D3(BJ) structures, with a shared spin–orbit shift and, unless the value is vertical, zero-point energy. A member may never have been made. Each ion has the lowest form that any start reached. Other isomers weren't searched for, and may lie lower. Thresholds of attachment aren't checked against measurements."], "members": [{"member": "e⁻ + Ge(OH) → Ge + OH⁻", "note": "One determinant may give only part of the spin–orbit lowering of the free Ge, so thresholds that produce it may be too high.", "ωB97M-V": 2.5, "PBE0-D3(BJ)": 2.56, "r²SCAN-D4": 2.61, "B2GP-PLYP-D3(BJ)": 2.49, "CCSD(T)": 2.43}, {"member": "e⁻ + Ge(OH)2 → Ge(OH) + OH⁻", "ωB97M-V": 2.81, "PBE0-D3(BJ)": 2.83, "r²SCAN-D4": 2.85, "B2GP-PLYP-D3(BJ)": 2.79, "CCSD(T)": 2.79}, {"member": "e⁻ + Ge(OH)3 → Ge(OH)2 + OH⁻", "ωB97M-V": 0.29, "PBE0-D3(BJ)": 0.5, "r²SCAN-D4": 0.56, "B2GP-PLYP-D3(BJ)": 0.33, "CCSD(T)": 0.3}, {"member": "e⁻ + Ge(OH)4 → Ge(OH)3 + OH⁻", "ωB97M-V": 2.71, "PBE0-D3(BJ)": 2.71, "r²SCAN-D4": 2.63, "B2GP-PLYP-D3(BJ)": 2.73, "CCSD(T)": 2.83}], "agreement": {"margin": 0.05, "all methods": {"on_each_member's_sign": {"agree": 4, "disagree": 0}, "on_each_pair's_order": {"agree": 4, "disagree": 0, "too_close_to_tell": 2}}, "PBE0-D3(BJ) against ωB97M-V": {"on_each_member's_sign": {"agree": 4, "disagree": 0}, "on_each_pair's_order": {"agree": 6, "disagree": 0}, "mean_difference": 0.0725, "mean_absolute_difference_as_percent_of_the_mean_size": 3.5, "mean_absolute_difference_in_changes_between_members_as_percent_of_their_mean_size": 8.6}, "r²SCAN-D4 against ωB97M-V": {"on_each_member's_sign": {"agree": 4, "disagree": 0}, "on_each_pair's_order": {"agree": 5, "disagree": 0, "too_close_to_tell": 1}, "mean_difference": 0.085, "mean_absolute_difference_as_percent_of_the_mean_size": 6.0, "mean_absolute_difference_in_changes_between_members_as_percent_of_their_mean_size": 14.4}, "B2GP-PLYP-D3(BJ) against ωB97M-V": {"on_each_member's_sign": {"agree": 4, "disagree": 0}, "on_each_pair's_order": {"agree": 6, "disagree": 0}, "mean_difference": 0.0075, "mean_absolute_difference_as_percent_of_the_mean_size": 1.1, "mean_absolute_difference_in_changes_between_members_as_percent_of_their_mean_size": 2.7}, "CCSD(T) against ωB97M-V": {"on_each_member's_sign": {"agree": 4, "disagree": 0}, "on_each_pair's_order": {"agree": 5, "disagree": 0, "too_close_to_tell": 1}, "mean_difference": 0.01, "mean_absolute_difference_as_percent_of_the_mean_size": 2.6, "mean_absolute_difference_in_changes_between_members_as_percent_of_their_mean_size": 7.7}}}, {"quantity": "the threshold at 0 K of dissociative ionisation, in eV", "methods_and_checks": ["A threshold is the least energy that an electron has to bring for the parts at rest, with no barrier or resonance calculated, and a negative one means that the step gives out energy. Single points in PySCF, in a triple-zeta basis with diffuse functions (quadruple zeta for CCSD(T)), on ωB97X-D3(BJ) structures, with a shared spin–orbit shift and, unless the value is vertical, zero-point energy. A member may never have been made. Each ion has the lowest form that any start reached. Other isomers weren't searched for, and may lie lower. The check that follows covers only the members that are marked as within it. On 16 measured thresholds of dissociative ionisation (of halomethanes, three hydrides and three carbonyls), ωB97M-V is off by a mean of 0.25 eV (2.1%), which passes the limit of 3% that was set beforehand, as do its trends."], "members": [{"member": "e⁻ + Ge(OH) → Ge⁺ + OH + 2 e⁻", "ωB97M-V": 11.86, "PBE0-D3(BJ)": 11.97, "r²SCAN-D4": 12.18, "B2GP-PLYP-D3(BJ)": 11.95, "CCSD(T)": 12.0}, {"member": "e⁻ + Ge(OH)2 → Ge(OH)⁺ + OH + 2 e⁻", "ωB97M-V": 11.29, "PBE0-D3(BJ)": 11.32, "r²SCAN-D4": 11.43, "B2GP-PLYP-D3(BJ)": 11.35, "CCSD(T)": 11.44}, {"member": "e⁻ + Ge(OH)3 → Ge(OH)2⁺ + OH + 2 e⁻", "ωB97M-V": 11.71, "PBE0-D3(BJ)": 11.66, "r²SCAN-D4": 11.69, "B2GP-PLYP-D3(BJ)": 11.75, "CCSD(T)": 11.86}, {"member": "e⁻ + Ge(OH)4 → Ge(OH)3⁺ + OH + 2 e⁻", "ωB97M-V": 12.11, "PBE0-D3(BJ)": 12.0, "r²SCAN-D4": 12.04, "B2GP-PLYP-D3(BJ)": 12.11, "CCSD(T)": 12.23}], "agreement": {"margin": 0.05, "all methods": {"on_each_member's_sign": {"agree": 4, "disagree": 0}, "on_each_pair's_order": {"agree": 5, "disagree": 1}}, "PBE0-D3(BJ) against ωB97M-V": {"on_each_member's_sign": {"agree": 4, "disagree": 0}, "on_each_pair's_order": {"agree": 5, "disagree": 0, "too_close_to_tell": 1}, "mean_difference": -0.005, "mean_absolute_difference_as_percent_of_the_mean_size": 0.6, "mean_absolute_difference_in_changes_between_members_as_percent_of_their_mean_size": 28.4}, "r²SCAN-D4 against ωB97M-V": {"on_each_member's_sign": {"agree": 4, "disagree": 0}, "on_each_pair's_order": {"agree": 5, "disagree": 1}, "mean_difference": 0.0925, "mean_absolute_difference_as_percent_of_the_mean_size": 1.2, "mean_absolute_difference_in_changes_between_members_as_percent_of_their_mean_size": 51.0}, "B2GP-PLYP-D3(BJ) against ωB97M-V": {"on_each_member's_sign": {"agree": 4, "disagree": 0}, "on_each_pair's_order": {"agree": 6, "disagree": 0}, "mean_difference": 0.0475, "mean_absolute_difference_as_percent_of_the_mean_size": 0.4, "mean_absolute_difference_in_changes_between_members_as_percent_of_their_mean_size": 11.1}, "CCSD(T) against ωB97M-V": {"on_each_member's_sign": {"agree": 4, "disagree": 0}, "on_each_pair's_order": {"agree": 6, "disagree": 0}, "mean_difference": 0.14, "mean_absolute_difference_as_percent_of_the_mean_size": 1.2, "mean_absolute_difference_in_changes_between_members_as_percent_of_their_mean_size": 3.8}}}, {"quantity": "the threshold at 0 K of dissociative attachment, with the electron on what remains, in eV", "methods_and_checks": ["A threshold is the least energy that an electron has to bring for the parts at rest, with no barrier or resonance calculated, and a negative one means that the step gives out energy. Single points in PySCF, in a triple-zeta basis with diffuse functions (quadruple zeta for CCSD(T)), on ωB97X-D3(BJ) structures, with a shared spin–orbit shift and, unless the value is vertical, zero-point energy. A member may never have been made. Each ion has the lowest form that any start reached. Other isomers weren't searched for, and may lie lower. Thresholds of attachment aren't checked against measurements."], "members": [{"member": "e⁻ + Ge(OH) → Ge⁻ + OH", "ωB97M-V": 3.05, "PBE0-D3(BJ)": 2.83, "r²SCAN-D4": 2.79, "B2GP-PLYP-D3(BJ)": 3.07, "CCSD(T)": 2.93}, {"member": "e⁻ + Ge(OH)2 → Ge(OH)⁻ + OH", "ωB97M-V": 3.98, "PBE0-D3(BJ)": 3.74, "r²SCAN-D4": 3.72, "B2GP-PLYP-D3(BJ)": 3.99, "CCSD(T)": 3.96}, {"member": "e⁻ + Ge(OH)3 → Ge(OH)2⁻ + OH", "ωB97M-V": 1.95, "PBE0-D3(BJ)": 1.94, "r²SCAN-D4": 1.99, "B2GP-PLYP-D3(BJ)": 2.03, "CCSD(T)": 2.03}, {"member": "e⁻ + Ge(OH)4 → Ge(OH)3⁻ + OH", "ωB97M-V": 1.87, "PBE0-D3(BJ)": 1.92, "r²SCAN-D4": 1.9, "B2GP-PLYP-D3(BJ)": 2.01, "CCSD(T)": 2.09}], "agreement": {"margin": 0.05, "all methods": {"on_each_member's_sign": {"agree": 4, "disagree": 0}, "on_each_pair's_order": {"agree": 5, "disagree": 1}}, "PBE0-D3(BJ) against ωB97M-V": {"on_each_member's_sign": {"agree": 4, "disagree": 0}, "on_each_pair's_order": {"agree": 5, "disagree": 0, "too_close_to_tell": 1}, "mean_difference": -0.105, "mean_absolute_difference_as_percent_of_the_mean_size": 4.8, "mean_absolute_difference_in_changes_between_members_as_percent_of_their_mean_size": 14.5}, "r²SCAN-D4 against ωB97M-V": {"on_each_member's_sign": {"agree": 4, "disagree": 0}, "on_each_pair's_order": {"agree": 6, "disagree": 0}, "mean_difference": -0.112, "mean_absolute_difference_as_percent_of_the_mean_size": 5.4, "mean_absolute_difference_in_changes_between_members_as_percent_of_their_mean_size": 16.0}, "B2GP-PLYP-D3(BJ) against ωB97M-V": {"on_each_member's_sign": {"agree": 4, "disagree": 0}, "on_each_pair's_order": {"agree": 5, "disagree": 0, "too_close_to_tell": 1}, "mean_difference": 0.0625, "mean_absolute_difference_as_percent_of_the_mean_size": 2.3, "mean_absolute_difference_in_changes_between_members_as_percent_of_their_mean_size": 6.1}, "CCSD(T) against ωB97M-V": {"on_each_member's_sign": {"agree": 4, "disagree": 0}, "on_each_pair's_order": {"agree": 5, "disagree": 1}, "mean_difference": 0.04, "mean_absolute_difference_as_percent_of_the_mean_size": 4.1, "mean_absolute_difference_in_changes_between_members_as_percent_of_their_mean_size": 15.1}}}]}